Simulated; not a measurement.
{"formula": "ZnSn3Sb4", "space_group": "R3m", "property": "Bader charges", "method": {"name": "r²SCAN+rVV10, with Bader's analysis of the density", "program": "our DFT code", "known_error": "In our tests on over 100 crystals, our DFT code's and VASP's mean charges of an element differed by 0.01 e in the median, and by about 0.3 e at most, in perchlorates, where our DFT code's match a calculation with all the electrons."}, "notes": ["Sites are numbered by element in the order of the structure's list, and are given only where an element's atoms differ by 0.05 e or more.", "A Bader charge is not an oxidation state: in a salt it's usually smaller, and in an alloy it also counts how the atoms share the space.", "Our own script averages the atoms' charges, and gives any maximum of the density on a bond between two like atoms of a non-metal or metalloid to those atoms.", "Electrons between the atoms, as in an electride, count as an atom's unless the density has a maximum there.", "The values leave out spin–orbit coupling."], "structure": {"cell": {"a": 4.397, "c": 50.643}, "sites": [["Zn", "3a", 0, 0, 0], ["Sn", "3a", 0, 0, 0.2532], ["Sn", "3a", 0, 0, 0.5028], ["Sn", "3a", 0, 0, 0.7312], ["Sb", "3a", 0, 0, 0.1973], ["Sb", "3a", 0, 0, 0.4237], ["Sb", "3a", 0, 0, 0.6758], ["Sb", "3a", 0, 0, 0.9453]], "relaxed_in": "r²SCAN+rVV10", "starting_structure": "a calculated one from the Alexandria database"}, "values": {"mean_charges_e": {"Zn": 0.3, "Sn": 0.34, "Sb": -0.33}, "charges_of_unlike_sites_e": {"Sn1": 0.34, "Sn2": 0.38, "Sn3": 0.31, "Sb1": -0.43, "Sb2": -0.27, "Sb3": -0.35, "Sb4": -0.27}, "mean_basin_volumes_Å3": {"Zn": 18.9, "Sn": 33.8, "Sb": 39.8}}, "ground_state": {"method": "r²SCAN+rVV10", "program": "our DFT code", "energy_above_hull_meV_per_atom": 102, "magnetic_order": "none"}, "run_times": {"this_property": ["Our DFT code, r²SCAN+rVV10 single point with Bader charges (8 atoms, 361 k-points): 83 s on 4 vCPUs (Intel Xeon)."]}}